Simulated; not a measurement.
{"material": "amorphous SiO₂/largely crystalline HfO₂ with an oxide layer of 75% Mg and 25% Pr", "family": "dipole layers between amorphous silica and largely crystalline hafnia", "design": {"dopant": "Mg", "codopant": "Pr", "share": 25}, "added_cations_1e14_per_cm2": {"Mg": 5.44, "Pr": 1.81}, "method": "Learned potentials made this structure. NEP89 quenched the two films, and PET-MAD relaxed them, and then, with every mass set to 25 u, melted the middle of the stack at 5000 K, held it at 3200 K for 4.5 ps, cooled it to 1400 K in 9 ps and then to 100 K, and relaxed it. r²SCAN in our DFT code at 500 eV (PAW, Γ point, dipole correction) then relaxed it for up to 12 steps, towards 0.12 eV/Å. Atoms tagged 0 stayed where the potentials put them, and those tagged 2 moved as one body. The undoped stacks' and crystalline oxides' values were calculated beforehand in our DFT code, with the same PAW files. A threshold shift is the vacuum step of a blank, which is the same stack with a layer of HfO₂, less this stack's. The learned potential is poor for open 4f shells, so it melted La in place of Pr, and only the DFT relaxation tells the two apart. There Pr is trivalent, with its 4f electrons held in the core, so their levels are left out of the gap.", "check_against_measurements": "This method missed its check: for six elements, differences between mean shifts were 0.32 V off, where 0.25 was allowed and predicting no change gives 0.44. That supports a large change's direction, and not its size. The other quantities are unchecked. No measured shift was compared for Pr.", "limits": "There is no silicon channel, gate metal or fixed charge, and the layer was put at the interface by hand. The potentials have no explicit long-range electrostatics. PET-MAD's energies favour large dipoles more than r²SCAN's do, so it probably exaggerates differences between layers. The slab's free faces can set its gap. The melt's height is fixed by an assumed volume for each oxide, which the added thickness mostly repeats.", "note": "This is one small glass. Its step scatters from glass to glass by 0.6 to 1.2 V, depending on the layer, so only the mean of many is a prediction. A state's shares are as our DFT code divides it among the atoms, and another division would give other shares.", "caution": "Some of these results are doubtful; see the notes after them.", "zero_of_the_shifts": "The blank only adds HfO₂ to HfO₂, which should shift nothing, yet its vacuum step lies 0.26 ± 0.05 V from that of the stack with no layer, for an unknown cause. So the zero of these shifts is unsure by about that much, and those from the blank were mostly more negative than the measured ones.", "threshold_shift_of_all_cells_V": {"mean": -0.412, "standard_error": 0.072, "cells": 128, "mean_from_the_stack_with_no_layer": -0.147}, "r2SCAN": {"vacuum_step_hafnia_less_silica_eV": -1.942, "slab_gap_eV": 3.091, "highest_filled_state_shares": {"Si": 0.0, "O": 0.93, "Hf": 0.0, "Mg": 0.02, "Pr": 0.04}, "lowest_empty_state_shares": {"Si": 0.0, "O": 0.4, "Hf": 0.6, "Mg": 0.0, "Pr": 0.0}, "threshold_shift_V": 0.549, "largest_force_left_eV_per_angstrom": 0.113, "dopants": {"Mg": {"effective_coordination_number": 4.36, "oxygen_bond_angstrom": 2.011, "share_of_its_oxygens_on_Si": 0.52, "share_of_its_oxygens_on_Hf": 0.57}, "Pr": {"effective_coordination_number": 3.88, "oxygen_bond_angstrom": 2.321, "share_of_its_oxygens_on_Si": 0.56, "share_of_its_oxygens_on_Hf": 0.33}}, "Si_O_Si_bridges": 40, "oxygens_on_one_Si": 16, "O_O_bonds": 0}, "structure_from_the_learned_potentials": {"cell_angstrom": [10.5, 10.5, 28.0], "elements": "Si O O O O O O O O O Si Si O Si O O O O O Si O O Si Si Si O O Si O O O O O Si Si Si Si O O O Si O Si O O Si O Si O O O O O O O Si Si O O Si O Si Si O O Si O O O O O Si Hf Hf O Hf Hf O O O Hf O Hf O O O O O O O O O O O Hf Hf O O O O O O O O O O O Hf O O O Hf O Hf Hf O Hf O O Hf O Hf Hf O O Hf O O Hf O O Hf Hf O Hf O O O Hf O Hf O O Hf Mg O Mg Mg Pr O Mg O O O Mg Pr O O O Mg O", "tags": "01001000000011111010000110011010001111010101011010101011001001100001111011121212221222222221112211222112122112121211121212221112211121211112122111111111111111111", "positions_angstrom": [[1.001, 0.464, 6.038], [0.811, 9.116, 9.7], [0.733, 9.462, 5.412], [10.414, 1.648, 5.697], [3.225, 8.405, 11.944], [9.079, 9.995, 8.376], [3.467, 5.588, 7.251], [7.79, 6.24, 5.05], [2.524, 7.428, 5.425], [0.857, 7.606, 7.363], [3.625, 1.691, 6.502], [9.263, 5.832, 5.633], [0.501, 10.037, 12.398], [4.492, 9.194, 11.418], [9.886, 4.639, 11.526], [0.168, 2.093, 12.421], [8.147, 6.774, 11.229], [1.061, 4.887, 7.6], [6.757, 6.923, 15.597], [0.24, 6.236, 7.993], [2.949, 3.075, 6.989], [9.174, 3.035, 7.73], [0.988, 7.881, 5.761], [9.697, 6.167, 11.052], [3.804, 1.418, 11.329], [4.939, 6.402, 5.102], [7.831, 2.153, 5.672], [0.721, 0.852, 11.494], [10.412, 6.376, 9.587], [4.55, 7.909, 7.182], [4.699, 1.632, 9.991], [6.599, 3.22, 7.73], [0.977, 0.293, 7.644], [2.572, 4.368, 7.863], [6.889, 4.001, 10.783], [0.093, 10.282, 8.938], [3.759, 4.303, 10.847], [7.56, 9.088, 10.23], [10.41, 6.859, 5.041], [5.78, 8.188, 11.814], [3.802, 6.824, 6.217], [7.564, 2.528, 10.09], [9.294, 2.764, 6.106], [7.754, 4.776, 9.57], [5.089, 1.95, 5.834], [6.901, 7.701, 10.714], [2.978, 4.078, 9.408], [7.906, 3.385, 8.707], [2.284, 0.957, 11.062], [3.947, 0.714, 7.736], [8.05, 0.754, 12.754], [9.305, 6.053, 7.257], [10.363, 0.988, 10.097], [6.349, 5.993, 7.212], [2.885, 5.376, 11.63], [6.984, 0.473, 13.957], [7.565, 9.588, 8.706], [6.233, 4.165, 5.276], [5.352, 4.432, 10.583], [6.339, 5.727, 5.606], [6.504, 0.295, 8.48], [4.947, 0.404, 8.952], [1.75, 9.978, 15.659], [2.498, 0.951, 5.59], [7.126, 8.416, 7.687], [6.422, 2.822, 6.143], [9.533, 4.225, 5.381], [0.173, 7.0, 12.166], [5.961, 7.081, 9.525], [3.607, 2.953, 11.867], [4.569, 9.549, 9.801], [5.906, 7.376, 7.918], [1.802, 3.042, 18.848], [9.002, 3.176, 18.814], [0.374, 0.387, 15.55], [8.823, 7.072, 22.531], [5.585, 8.214, 18.817], [1.819, 8.326, 20.946], [8.742, 9.244, 17.251], [1.822, 0.352, 21.141], [3.572, 9.738, 21.43], [5.322, 8.326, 20.948], [0.09, 7.447, 14.232], [0.075, 5.922, 22.954], [3.572, 3.115, 22.901], [8.822, 5.6, 21.145], [0.072, 8.362, 22.903], [5.32, 3.076, 20.945], [7.068, 3.114, 22.9], [7.071, 8.365, 22.906], [3.573, 0.675, 22.955], [1.282, 6.729, 17.92], [3.492, 4.308, 19.326], [3.413, 1.87, 18.52], [3.572, 4.487, 21.43], [0.072, 9.737, 21.433], [3.614, 9.677, 19.157], [6.358, 9.469, 14.211], [0.072, 3.114, 22.899], [7.071, 0.675, 22.959], [1.822, 3.077, 20.945], [0.297, 1.75, 18.684], [0.148, 4.283, 19.342], [3.573, 5.924, 22.957], [3.712, 7.18, 18.79], [8.821, 8.326, 20.948], [5.324, 0.351, 21.141], [0.187, 5.534, 16.728], [6.087, 1.741, 14.351], [5.321, 5.601, 21.142], [3.175, 0.229, 15.669], [7.071, 9.737, 21.435], [9.085, 8.702, 14.082], [1.823, 7.072, 22.528], [5.168, 3.167, 18.762], [7.079, 6.948, 18.422], [10.046, 0.21, 17.512], [8.821, 0.35, 21.146], [0.653, 5.472, 14.719], [5.322, 1.822, 22.528], [6.985, 9.505, 19.42], [8.822, 1.823, 22.53], [5.321, 7.072, 22.531], [7.07, 5.926, 22.955], [5.67, 1.691, 17.469], [4.209, 0.287, 17.4], [7.084, 3.875, 19.168], [0.072, 0.675, 22.955], [1.823, 1.824, 22.528], [0.046, 9.395, 19.245], [5.436, 9.239, 17.108], [1.928, 8.406, 18.848], [7.07, 4.488, 21.43], [1.812, 4.21, 17.146], [0.073, 4.488, 21.429], [8.6, 1.689, 17.566], [5.003, 5.131, 13.73], [3.379, 6.614, 15.893], [7.051, 5.424, 16.867], [1.825, 5.602, 21.138], [3.301, 5.695, 17.515], [3.568, 8.366, 22.9], [8.821, 3.076, 20.946], [7.74, 8.703, 15.563], [8.562, 8.358, 18.988], [8.998, 4.707, 17.406], [8.73, 2.32, 11.786], [1.373, 8.512, 11.373], [4.645, 7.112, 14.049], [4.557, 0.206, 12.129], [7.166, 1.956, 16.168], [1.578, 9.635, 17.269], [1.574, 8.657, 14.739], [9.595, 7.046, 15.975], [6.216, 3.685, 13.946], [1.274, 4.271, 12.779], [7.331, 3.749, 12.284], [7.158, 3.878, 15.682], [5.169, 4.759, 17.451], [9.691, 0.129, 13.82], [8.08, 0.382, 15.255]]}, "structure_after_r2SCAN": {"cell_angstrom": [10.5, 10.5, 28.0], "elements": "Si O O O O O O O O O Si Si O Si O O O O O Si O O Si Si Si O O Si O O O O O Si Si Si Si O O O Si O Si O O Si O Si O O O O O O O Si Si O O Si O Si Si O O Si O O O O O Si Hf Hf O Hf Hf O O O Hf O Hf O O O O O O O O O O O Hf Hf O O O O O O O O O O O Hf O O O Hf O Hf Hf O Hf O O Hf O Hf Hf O O Hf O O Hf O O Hf Hf O Hf O O O Hf O Hf O O Hf Mg O Mg Mg Pr O Mg O O O Mg Pr O O O Mg O", "tags": "01001000000011111010000110011010001111010101011010101011001001100001111011121212221222222221112211222112122112121211121212221112211121211112122111111111111111111", "positions_angstrom": [[1.001, 0.464, 6.038], [0.804, 9.132, 9.704], [0.733, 9.462, 5.412], [10.414, 1.648, 5.697], [3.229, 8.448, 11.969], [9.079, 9.995, 8.376], [3.467, 5.588, 7.251], [7.79, 6.24, 5.05], [2.524, 7.428, 5.425], [0.857, 7.606, 7.363], [3.625, 1.691, 6.502], [9.263, 5.832, 5.633], [0.456, 10.09, 12.36], [4.486, 9.238, 11.405], [9.864, 4.663, 11.546], [0.173, 2.15, 12.386], [8.122, 6.772, 11.225], [1.061, 4.887, 7.6], [6.623, 7.019, 15.426], [0.24, 6.236, 7.993], [2.949, 3.075, 6.989], [9.174, 3.035, 7.73], [0.988, 7.881, 5.761], [9.679, 6.183, 11.045], [3.792, 1.457, 11.306], [4.939, 6.402, 5.102], [7.831, 2.153, 5.672], [0.711, 0.9, 11.459], [10.393, 6.379, 9.584], [4.55, 7.909, 7.182], [4.698, 1.66, 9.976], [6.599, 3.22, 7.73], [0.977, 0.293, 7.644], [2.572, 4.368, 7.863], [6.847, 4.035, 10.746], [0.09, 10.294, 8.932], [3.718, 4.341, 10.844], [7.559, 9.093, 10.232], [10.41, 6.859, 5.041], [5.762, 8.211, 11.794], [3.802, 6.824, 6.217], [7.543, 2.55, 10.092], [9.294, 2.764, 6.106], [7.738, 4.794, 9.542], [5.089, 1.95, 5.834], [6.89, 7.712, 10.707], [2.969, 4.071, 9.402], [7.906, 3.385, 8.707], [2.284, 0.966, 11.052], [3.947, 0.714, 7.736], [7.985, 0.858, 12.673], [9.305, 6.053, 7.257], [10.376, 1.032, 10.054], [6.349, 5.993, 7.212], [2.797, 5.411, 11.584], [6.889, 0.56, 13.845], [7.565, 9.588, 8.706], [6.233, 4.165, 5.276], [5.312, 4.478, 10.562], [6.339, 5.727, 5.606], [6.504, 0.295, 8.48], [4.949, 0.423, 8.947], [1.664, 10.103, 15.519], [2.498, 0.951, 5.59], [7.126, 8.416, 7.687], [6.422, 2.822, 6.143], [9.533, 4.225, 5.381], [0.125, 7.052, 12.147], [5.949, 7.09, 9.525], [3.575, 2.985, 11.852], [4.554, 9.572, 9.797], [5.906, 7.376, 7.918], [1.724, 3.187, 18.708], [8.907, 3.288, 18.673], [0.284, 0.506, 15.429], [8.746, 7.212, 22.386], [5.502, 8.385, 18.664], [1.743, 8.466, 20.801], [8.684, 9.364, 17.122], [1.746, 0.492, 20.996], [3.495, 9.879, 21.285], [5.245, 8.467, 20.803], [-0.026, 7.517, 14.18], [-0.002, 6.062, 22.809], [3.495, 3.256, 22.756], [8.746, 5.74, 20.999], [-0.004, 8.502, 22.758], [5.244, 3.216, 20.8], [6.991, 3.254, 22.755], [6.995, 8.505, 22.761], [3.497, 0.816, 22.81], [1.206, 6.882, 17.8], [3.411, 4.447, 19.19], [3.315, 2.011, 18.358], [3.496, 4.627, 21.285], [-0.004, 9.877, 21.287], [3.565, 9.827, 19.015], [6.269, 9.553, 14.091], [-0.004, 3.254, 22.754], [6.994, 0.815, 22.814], [1.746, 3.217, 20.8], [0.227, 1.897, 18.523], [0.06, 4.435, 19.185], [3.496, 6.065, 22.812], [3.643, 7.334, 18.63], [8.745, 8.467, 20.803], [5.247, 0.491, 20.995], [0.078, 5.639, 16.676], [5.983, 1.816, 14.254], [5.244, 5.741, 20.996], [3.08, 0.374, 15.478], [6.995, 9.877, 21.289], [8.98, 8.766, 14.004], [1.747, 7.212, 22.383], [5.083, 3.305, 18.608], [6.976, 7.1, 18.24], [9.97, 0.334, 17.385], [8.744, 0.49, 21.0], [0.554, 5.555, 14.679], [5.246, 1.962, 22.383], [6.917, 9.651, 19.277], [8.745, 1.963, 22.385], [5.245, 7.212, 22.385], [6.994, 6.066, 22.809], [5.569, 1.818, 17.338], [4.098, 0.432, 17.236], [6.991, 4.0, 19.033], [-0.004, 0.815, 22.81], [1.747, 1.964, 22.383], [-0.016, 9.549, 19.105], [5.367, 9.409, 16.956], [1.868, 8.546, 18.707], [6.994, 4.628, 21.285], [1.74, 4.348, 17.015], [-0.004, 4.628, 21.284], [8.501, 1.784, 17.457], [4.867, 5.141, 13.607], [3.304, 6.759, 15.75], [6.958, 5.534, 16.705], [1.748, 5.742, 20.993], [3.212, 5.839, 17.364], [3.492, 8.506, 22.755], [8.745, 3.216, 20.801], [7.615, 8.807, 15.472], [8.48, 8.481, 18.845], [8.88, 4.794, 17.286], [8.73, 2.453, 11.781], [1.363, 8.55, 11.385], [4.601, 7.192, 13.909], [4.56, 0.249, 12.106], [7.072, 2.041, 16.049], [1.56, 9.796, 17.142], [1.45, 8.742, 14.667], [9.448, 7.107, 15.91], [6.109, 3.758, 13.845], [1.254, 4.295, 12.805], [7.294, 3.833, 12.251], [7.074, 3.967, 15.57], [5.076, 4.888, 17.301], [9.592, 0.176, 13.715], [7.971, 0.461, 15.156]]}, "notes_on_the_results": {"known_limit": "Where our DFT code holds a lanthanide's 4f shell in the core, it uses pslibrary's PAW files with an added f projector. That projector was set by agreement with VASP, so a repeat in VASP isn't wholly independent. "}, "run_times": ["melt and quench of 2 cells with the learned potential PET-MAD, 64 runs (161 atoms): 2,188 to 4,863 s each on 4 vCPUs (AMD EPYC, Intel Xeon).", "r²SCAN relaxation in our DFT code, 128 runs (161 atoms): 121 to 919 s each on 16 vCPUs (AMD EPYC, Intel Xeon).", "HSE06 single point in our DFT code, 4 runs (161 atoms): 596 to 662 s each on 16 vCPUs (AMD EPYC)."]}